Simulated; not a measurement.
{"formula": "CaC2", "space_group": "Immm", "property": "elastic stiffness", "method": {"name": "r²SCAN, from the stresses under strains of about 1% with the atoms relaxed, at 0 K", "program": "dft", "known_error": "In our tests of r²SCAN on semiconductors and insulators without moments, the bulk modulus was typically 6% from the measured one (167 crystals), and the shear modulus 4%, mostly too high (57)."}, "notes": ["The constants are the independent ones, in Voigt's notation, with x along a and y in the plane of a and b.", "The first three moduli are a polycrystal's, as Hill's means of Reuss's and Voigt's bounds, and they give the sound speeds and the Debye temperature. The hydrostatic bulk modulus is a single crystal's, in the limit of zero pressure. The minimum conductivity is Cahill's estimate of what vibrations alone would carry in the same solid fully disordered, at high temperature, and isn't the crystal's.", "An elastically stable crystal can still have unstable vibrations.", "The remaining notes are on the crystal's structure and ground state.", "The gap in r²SCAN is typically 20 to 30% too narrow, by our tests."], "caution": "Some of these results are doubtful; see the notes after them.", "structure": {"cell": {"a": 3.779, "b": 4.87, "c": 5.33}, "sites": [["Ca", "2a", 0, 0, 0], ["C", "4h", 0, 0.1282, 0.5]], "relaxed_in": "r²SCAN", "starting_structure": "a calculated one from the Materials Project"}, "values": {"bulk_modulus_GPa": 62.2, "shear_modulus_GPa": 19.6, "young_modulus_GPa": 53.3, "poisson_ratio": 0.36, "elastically_stable": true, "elastic_constants_GPa": {"C11": 110, "C12": 51.2, "C13": 16.8, "C22": 149, "C23": 23.7, "C33": 127, "C44": 16.4, "C55": 26.8, "C66": 2.9}, "density_g_per_cm3": 2.17, "hydrostatic_bulk_modulus_GPa": 61.2, "bulk_modulus_bounds_GPa": [61.2, 63.2], "shear_modulus_bounds_GPa": [10.4, 28.8], "universal_anisotropy_index": 8.9, "bulk_over_shear_modulus": 3.17, "young_moduli_along_x_y_z_GPa": [91.8, 123, 122], "linear_compressibilities_along_x_y_z_per_TPa": [6.51, 3.46, 6.38], "longitudinal_sound_speed_km_per_s": 6.38, "transverse_sound_speed_km_per_s": 3.01, "mean_sound_speed_km_per_s": 3.38, "debye_temperature_K": 397, "minimum_lattice_thermal_conductivity_W_per_m_K": 1.1}, "measured": ["Measured on CaC2 (CaC2-I, tetragonal, I4/mmm): bulk modulus 62 GPa (powder, in situ high-pressure XRD).", "Measured on CaC2 (tetragonal, I4/mmm): density 2.22 g/cm³ (298 K).", "Measured on CaC2 (triclinic): density 2.2 g/cm³ (pycnometric).", "Measured on CaC2 (I4/mmm): density 2.2 g/cm³ (298 K)."], "ground_state": {"method": "r²SCAN", "program": "dft", "energy_above_hull_meV_per_atom": 97, "magnetic_order": "none"}, "notes_on_the_results": {"notes": ["The crystal is so anisotropic that its polycrystal's shear modulus, and what follows from that, is only a rough guide.", "The remaining notes are on the crystal's structure and ground state.", "Another structure of this formula, one from the Materials Project in space group C2/c, lies 7 meV per atom below the crystal."]}, "run_times": {"this_property": ["r²SCAN relaxation in a fixed cell for the elastic constants, 7 runs (3 atoms, 384 k-points): from 7 s (4 steps) to 14 s (5 steps) on 4 vCPUs (Intel Xeon), summing to 80 s."]}}